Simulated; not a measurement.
{"formula": "Hf2TiO6", "space_group": "P4_2/mnm", "property": "Seebeck coefficient against doping and temperature", "of": {"carriers": "electrons"}, "method": {"name": "Boltzmann equation at a constant relaxation time, on HSE06's bands with spin–orbit coupling, as our own script fitted them to its levels and r²SCAN's", "program": "The DFT code and BoltzTraP2 26.3.1", "known_error": "In our only tests with gaps over 1 eV in r²SCAN, on three oxides and TiCoSb, whose gaps reach 2.2 eV, it fell short of all 14 measured coefficients, typically by a third. Our checks add no k-points between the lines that a note describes, so a value can occasionally be off by several times what they show, above all where many bands cross near an edge, as in a supercell."}, "notes": ["Each mass is that of one parabolic band with as many electrons and the same conductivity or Seebeck coefficient.", "The values without an axis are for grains of all orientations side by side.", "While one sign of carrier conducts, the coefficient depends on how the relaxation time changes with energy, and not on its length. The second set of values has scattering in proportion to the density of states, which in doped crystals missed measurements by more, nearly always falling short, and sometimes had the wrong sign.", "Doping only moves the Fermi level in the static crystal's bands, which is crude at 10²¹ per cm³. Phonon drag and polarons are left out, and whether the crystal can be so doped or so heated isn't calculated.", "The remaining notes are on the crystal's structure and ground state.", "In a wide-gap oxide of Ti, V, Nb, Ta, Mo or W, the gap in r²SCAN is typically 0 to 15% below the measured edge of absorption, by our tests."], "caution": "Some of these results are doubtful; see the notes after them.", "structure": {"cell": {"a": 4.756, "c": 9.4}, "sites": [["Hf", "4e", 0, 0, 0.3329], ["Ti", "2a", 0, 0, 0], ["O", "4f", 0.2956, 0.2956, 0], ["O", "8j", 0.3089, 0.3089, 0.3411]], "relaxed_in": "r²SCAN", "starting_structure": "a calculated one from the Alexandria database"}, "values": {"net_doping_per_cm3": [1e+18, 1e+19, 1e+20, 1e+21], "seebeck_coefficient_microvolt_per_K": {"300 K": [-773, -575, -378, -191], "600 K": [-841, -642, -444, -246], "900 K": [-868, -670, -472, -272]}, "seebeck_coefficient_with_scattering_by_density_of_states_microvolt_per_K": {"300 K": [-719, -520, -323, -137], "600 K": [-800, -602, -404, -209], "900 K": [-840, -642, -443, -246]}, "seebeck_coefficient_by_axis_microvolt_per_K": {"a": {"300 K": [-789, -591, -394, -210], "600 K": [-858, -659, -461, -263], "900 K": [-881, -683, -484, -285]}, "c": {"300 K": [-758, -560, -362, -171], "600 K": [-818, -620, -421, -223], "900 K": [-848, -649, -451, -252]}}, "conductivity_over_relaxation_time_1e18_per_ohm_m_s": {"300 K": [0.01, 0.1, 1.0, 9.6], "600 K": [0.0078, 0.078, 0.77, 7.4], "900 K": [0.0058, 0.058, 0.58, 5.6]}, "conductivity_over_relaxation_time_by_axis_1e18_per_ohm_m_s": {"a": {"300 K": [0.0076, 0.076, 0.76, 7.5], "600 K": [0.0067, 0.067, 0.67, 6.6], "900 K": [0.0054, 0.054, 0.54, 5.2]}, "c": {"300 K": [0.015, 0.15, 1.5, 14], "600 K": [0.0099, 0.099, 0.99, 9.2], "900 K": [0.0067, 0.067, 0.67, 6.3]}}, "fermi_level_above_the_conduction_band_bottom_eV": {"300 K": [-0.17, -0.11, -0.05, 0.02], "600 K": [-0.4, -0.28, -0.16, -0.04], "900 K": [-0.65, -0.47, -0.29, -0.11]}, "conductivity_mass_in_electron_masses": {"300 K": [2.8, 2.8, 2.8, 2.9], "600 K": [3.6, 3.6, 3.6, 3.8], "900 K": [4.8, 4.8, 4.9, 5.0]}, "seebeck_mass_in_electron_masses": {"300 K": [8.7, 8.7, 8.8, 8.9], "600 K": [7.4, 7.4, 7.3, 7.1], "900 K": [6.1, 6.1, 6.1, 5.9]}, "highest_power_factor_over_relaxation_time_1e10_W_per_m_K2_s": {"300 K": 35, "600 K": 45, "900 K": 41}, "doping_at_that_power_factor_per_cm3": {"300 K": 1e+21, "600 K": 1e+21, "900 K": 1e+21}, "seebeck_coefficient_at_that_power_factor_microvolt_per_K": {"300 K": -191, "600 K": -246, "900 K": -272}, "gap_of_these_bands_eV": 4.31}, "ground_state": {"method": "r²SCAN", "program": "dft", "energy_above_hull_meV_per_atom": 50, "magnetic_order": "none"}, "notes_on_the_results": {"notes": ["The bands are r²SCAN's, corrected by a fit to HSE06's own levels at 36 k-points. Near the edges the fit misses a point that is left out of it by about 6 meV, on average.", "The bands have a gap of 4.31 eV, against a gap of 3.07 eV in r²SCAN with spin–orbit coupling.", "Within 0.3 eV of their bottom, the conduction bands have minima at a point near k = (0.26, 0.05, 0) (one valley), at R (2 valleys, 0.02 eV higher), at R (2 valleys, 0.04 eV higher), at M (one valley, 0.07 eV higher) and further off at other points. Here k is in the reciprocal axes of the conventional cell. Valleys with a barrier of under 15 meV between them count as one. Where two bands cross, the interpolation can make the crossing look like a valley.", "The sums count the calculated bands' states within 1.2 eV of the band edges, with BoltzTraP2's limit on the Fermi function's argument (fd._FD_XMAX) set to 60. For the second set, our script finds the mean squared velocity at each energy in bins of 0.005 meV, on up to eight randomly shifted k-meshes.", "BoltzTraP2 interpolated the bands from 354 k-points that symmetry leaves distinct, and misses further points near the edges by about 1 meV. The crystal's lattice planes lie up to 9.4 Å apart, so each k-point near a band edge was put on a line of 12 across the zone, at right angles to those planes. As a check, the sums were repeated with lines of half as many, and with a Fourier series that is smoother from one line to the next, each time with other random shifts. That changes the given tables of Seebeck coefficients and conductivities by 2% or less, with a coefficient's size taken as at least 86 μV/K and at most 500.", "The highest power factor is sought among the dopings of 10¹⁷ to 10²¹ per cm³ that give the coefficient the carriers' own sign, and leave the Fermi level within 0.5 eV of the gap. At 300, 600 and 900 K it is still rising at one of those limits."]}, "run_times": {"this_property": ["r²SCAN+SOC single point with band energies, 6 runs (18 atoms, 75 k-points): from 12 s (bands at 8 k-points) to 36 s (bands at 61 k-points) on 16 vCPUs (AMD EPYC), summing to 2.1 min.", "Gaussian-process model of a hybrid's correction to the bands, 3 runs: 1 to 2 s each on 4 vCPUs (AMD EPYC), summing to 4 s.", "HSE06+SOC single point with band energies, 3 runs (18 atoms, 18 k-points, light settings): from 47 s (bands at 9 k-points) to 55 s (bands at 12 k-points) on 32 vCPUs (AMD EPYC), summing to 2.6 min.", "r²SCAN+SOC single point with band energies, 3 runs (18 atoms, 75 k-points, bands at 72 k-points): 63 to 83 s each on 16 vCPUs (Intel Xeon), summing to 3.5 min.", "BoltzTraP2, band interpolation and Boltzmann transport, 3 runs (18 atoms, 14 bands): from 22 s (196 irreducible k-points) to 23 s (354 irreducible k-points) on 4 vCPUs (AMD EPYC), summing to 67 s.", "BoltzTraP2, band interpolation and search for valleys (18 atoms, 14 bands, 144 irreducible k-points): 2 s on 4 vCPUs (AMD EPYC).", "Together these used 3.0 vCPU-hours."]}}